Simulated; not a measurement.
{"formula": "YRhH3", "space_group": "Cmcm", "property": "electric field gradients and quadrupole couplings", "method": {"name": "r²SCAN", "program": "dft", "known_error": "In our tests on 74 crystals, 83 quadrupole couplings of various elements lay typically 10% from the measured ones, and within 25% four times in five, though small ones can be far off."}, "notes": ["The gradients are for atoms at rest. Vzz is the tensor's principal value of largest size. A coupling is the size of eQVzz/h, for the isotope's tabulated quadrupole moment Q (Stone, IAEA, INDC(NDS)-0833, 2021). A site's number counts its element's sites in the structure's order.", "Our tests had no ²H."], "caution": "Some of these results are doubtful; see the notes after them.", "values": {"sites": {"Y": {"Vzz_1e21_V_per_m2": -3.4, "asymmetry": 0.63}, "Rh": {"Vzz_1e21_V_per_m2": 4.01, "asymmetry": 0.21}, "H1": {"Vzz_1e21_V_per_m2": -0.18, "asymmetry": 0.47, "Vzz_axis": "along b", "isotope": "2H", "quadrupole_coupling_size_MHz": 0.012, "highest_NQR_line_MHz": 0.011}, "H2": {"Vzz_1e21_V_per_m2": 0.76, "asymmetry": 0.07, "Vzz_axis": "towards a neighbouring Rh", "isotope": "2H", "quadrupole_coupling_size_MHz": 0.052, "highest_NQR_line_MHz": 0.04}}}, "structure": {"cell": {"a": 3.807, "b": 11.327, "c": 4.653}, "sites": [["Y", "4c", 0, 0.1292, 0.25], ["Rh", "4c", 0, 0.4173, 0.25], ["H", "4c", 0, 0.9203, 0.25], ["H", "8f", 0, 0.3138, 0.5037]], "relaxed_in": "r²SCAN", "starting_structure": "a calculated one from the Alexandria database"}, "ground_state": {"method": "r²SCAN", "program": "dft", "energy_above_hull_meV_per_atom": 0, "magnetic_order": "none"}, "notes_on_the_results": {"notes": ["At Y and Rh, a coarser mesh of k-points may change the gradient by up to a quarter, or by 0.04 × 10²¹ V/m² where it is small."]}, "run_times": {"this_property": ["r²SCAN single point with electric field gradients, 2 runs (10 atoms): 7 s (1,920 k-points) and 11 s (3,900 k-points) on 16 vCPUs (Intel Xeon)."]}}